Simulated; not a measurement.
{"formula": "ScAlO3", "space_group": "P2_1/m", "property": "dielectric response", "method": {"name": "r²SCAN perturbation theory, at 0 K", "program": "dft", "known_error": "In our tests against measurements, in r²SCAN, electronic permittivities under 5, in transition metals' compounds, were typically 10% off (4 crystals), and static ones under 20 were 4% off (85, mostly measured at room temperature)."}, "notes": ["The indices and the reflectance, at normal incidence, hold well below the gap and above the vibrations, and the polarisability is by Clausius and Mossotti's relation. A single permittivity is a mean over directions, and the single index and the reflectance follow from the mean electronic permittivity. The principal indices are listed lowest first, and the birefringence is their spread.", "Tensors have x along a and y in the plane of a and b, and a Born tensor is that of the atom at its site's listed position, with a row for each direction of the field. An element's sites are numbered in the structure's order.", "The listed frequencies are harmonic, at Γ and transverse, with each degenerate set given once. Stability away from Γ wasn't calculated.", "The remaining notes are on the crystal's structure and ground state.", "The gap in r²SCAN is typically 20 to 30% too narrow, by our tests."], "structure": {"cell": {"a": 5.157, "b": 3.236, "c": 7.434, "beta": 107.38}, "sites": [["Sc", "2e", 0.0477, 0.25, 0.3257], ["Al", "2e", 0.475, 0.25, 0.8347], ["O", "2e", 0.1943, 0.25, 0.6122], ["O", "2e", 0.6507, 0.25, 0.1063], ["O", "2e", 0.7651, 0.25, 0.7575]], "relaxed_in": "r²SCAN", "starting_structure": "a calculated one from the Alexandria database"}, "values": {"static_permittivity": 9.76, "electronic_permittivity": 3.32, "ionic_permittivity": 6.44, "refractive_index": 1.82, "principal_refractive_indices": [1.774, 1.806, 1.884], "birefringence": 0.109, "reflectance_below_the_gap": 0.085, "electronic_polarisability_Å3_per_formula_unit": 6.16, "static_permittivity_tensor": [[7.06, 0, 0.8], [0, 12.1, 0], [0.8, 0, 10.1]], "electronic_permittivity_tensor": [[3.16, 0, -0.03], [0, 3.55, 0], [-0.03, 0, 3.25]], "born_charges_e": [{"site": "Sc", "mean": 3.45, "tensor": [[2.95, 0, -0.15], [0, 4.21, 0], [-0.14, 0, 3.18]]}, {"site": "Al", "mean": 2.95, "tensor": [[2.97, 0, 0.2], [0, 2.65, 0], [0.13, 0, 3.24]]}, {"site": "O1", "mean": -2.13, "tensor": [[-1.74, 0, -0.23], [0, -2.19, 0], [-0.09, 0, -2.47]]}, {"site": "O2", "mean": -2.07, "tensor": [[-1.68, 0, -0.36], [0, -2.05, 0], [-0.5, 0, -2.48]]}, {"site": "O3", "mean": -2.19, "tensor": [[-2.49, 0, 0.54], [0, -2.62, 0], [0.61, 0, -1.48]]}], "infrared_active_frequencies_cm-1": [230, 283, 323, 338, 382, 390, 451, 497, 598, 633, 721, 771], "permittivity_that_each_adds": [0.46, 0.3, 0.12, 0.88, 0.99, 1.09, 0.7, 1.15, 0.13, 0.3, 0.06, 0.26], "other_optical_frequencies_cm-1": [124, 172, 277, 301, 323, 353, 381, 402, 421, 483, 536, 641, 704, 710, 812], "highest_polar_longitudinal_frequency_cm-1": 905}, "ground_state": {"method": "r²SCAN", "program": "dft", "energy_above_hull_meV_per_atom": 31, "magnetic_order": "none"}, "notes_on_the_results": {"notes": ["Of the 6.44 that the ions add to the mean permittivity, 1.15 comes from the vibration at 497 cm⁻¹ (kinetic energy 50% O and 49% Al), 1.09 from that at 390 cm⁻¹ (84% O and 16% Sc) and 0.99 from that at 382 cm⁻¹ (83% O and 15% Al). The lowest vibration that adds 0.1 or more is at 230 cm⁻¹ (44% Sc, 32% Al and 25% O), and adds 0.46. The polar vibrations' mean frequency, weighted by what each adds and taken over inverse squares, is 378 cm⁻¹.", "The lowest optical vibration's kinetic energy is 51% O, 34% Sc and 15% Al, and the highest one's 75% O and 23% Al.", "The structure's symmetry forbids piezoelectricity.", "The remaining notes are on the crystal's structure and ground state.", "Another structure of this formula, a measured one (COD 1544886) in space group Pnma, lies 17 meV per atom below the crystal."]}, "run_times": {"this_property": ["r²SCAN DFPT Γ-point phonons, permittivity and Born charges with their ground state (10 atoms, 80 k-points, further k-points of its own for the field's response): 13 s on 16 vCPUs (AMD EPYC)."]}}